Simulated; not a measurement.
{"formula": "Ru2VGe", "space_group": "Fm-3m", "property": "optical response and colour of a metal", "method": {"name": "r²SCAN", "program": "dft", "known_error": "In our tests on 21 metals, its reflectance near 633 nm missed the measured one by 4 percentage points in the median, but by 19 to 28 in copper, TiN and AuAl₂, and in an earlier test by 38 in VN."}, "notes": ["The spectrum is that of independent particles, without local fields or spin–orbit coupling. The free electrons' damping isn't calculated, but taken as 0.1 eV. The transitions between bands are smeared by 0.1 eV, and their lifetimes, which would smooth peaks and dips, are left out.", "A reflectance is a flat surface's at normal incidence, and the colour is that of its mirror reflection in daylight. They and ε are means over polarisations. The film is free-standing and has that mean ε, and the sunlight is AM1.5G. The sphere is far smaller than the wavelength, and a value for a range is a mean over photon energy.", "These are the figures of the magnetic order that is given, and can change much with that order. The plasma energy and colour can be far off if the moments are false.", "The lowest plasmon is taken as the first energy at which ε₁ rises through zero with an ε₂ under 2, or under 5 if that zero is sharp. The strongest peak of energy loss can lie far higher. Over 8 eV ε₁ often grazes zero, so the plasmon can be many eV wide, and another zero could have counted. Its energy hasn't been tested against measurement.", "The remaining notes are on the crystal's structure and ground state.", "r²SCAN can give a metal moments that are too large, or that the real one lacks, and can choose the wrong order."], "caution": "The crystal's structure or ground state is in some doubt; see the notes after the results.", "structure": {"cell": {"a": 5.983}, "sites": [["Ru", "8c", 0.25, 0.25, 0.25], ["V", "4a", 0, 0, 0], ["Ge", "4b", 0.5, 0.5, 0.5]], "relaxed_in": "r²SCAN", "starting_structure": "a calculated one from the Materials Project"}, "values": {"unscreened_plasma_energy_of_free_electrons_eV": 2.5, "lowest_plasmon_eV": 20.49, "interband_onset_eV": null, "reflectance_percent": {"450 nm": 58, "550 nm": 58, "633 nm": 55, "650 nm": 54}, "permittivity_at_633_nm": {"ε1": 32, "ε2": 24}, "interband_ε2": {"0.5 eV": 14, "0.75 eV": 11, "1 eV": 9.4, "1.25 eV": 9.8, "1.5 eV": 14, "2 eV": 26, "3 eV": 37, "5 eV": 11}, "colour_CIELAB": {"L*": 80, "a*": -1, "b*": -1, "C*": 2}, "sunlight_absorbed_by_an_opaque_piece_percent": 47, "daylight_through_a_10_nm_film_percent": 11, "absorption_of_a_small_sphere_in_water_um2_per_um3": {"400 to 700 nm": 5.3, "700 to 1350 nm": 1.5}, "mean_interband_ε2_from_800_to_2500_nm": 11}, "ground_state": {"method": "r²SCAN", "program": "dft", "energy_above_hull_meV_per_atom": 0, "magnetic_order": "ferromagnetic", "kind_of_order_is_decided_in_this_method": false}, "notes_on_the_results": {"notes": ["The mean ε₁ first rises through zero at 0.45 eV, but with an ε₂ of 22 that is too damped to count as a plasmon. The lowest zero that is sharp, or has little loss, is the plasmon at 20.49 eV.", "Up to 8 eV, the mean ε₂ of the transitions between bands has local peaks of 37 at 3.0 eV and 6.5 at 7.3 eV. It is already over 1 at 0.3 eV, the lowest energy that is looked at, so no onset is given. A clear window, in which it stays under 1 just above the plasmon, is looked for only where the plasmon lies under 5 eV.", "The absorption of a small sphere of it in water has no strong, clear peak between 0.5 and 5 eV, but rises to 47 μm² per μm³ by 5 eV. The sphere's plasmon needs ε₁ near −3.5 and a small ε₂.", "The remaining notes are on the crystal's structure and ground state.", "The magnetic order is undecided, since the lowest states are too close to rank with confidence."]}, "run_times": {"this_property": ["r²SCAN single point with independent-particle optics (4 atoms, 16×16×16 k-mesh, 64 bands, k·p interpolation between the k-points, spin-polarised): 55 s on 4 vCPUs (AMD EPYC)."]}}